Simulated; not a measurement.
{"material": "amorphous SiO₂/largely crystalline HfO₂ with an oxide layer of 75% B and 25% Ce", "family": "dipole layers between amorphous silica and largely crystalline hafnia", "design": {"dopant": "B", "codopant": "Ce", "share": 25}, "added_cations_1e14_per_cm2": {"B": 5.44, "Ce": 1.81}, "method": "Learned potentials made this structure. NEP89 quenched the two films, and PET-MAD relaxed them, and then, with every mass set to 25 u, melted the middle of the stack at 5000 K, held it at 3200 K for 4.5 ps, cooled it to 1400 K in 9 ps and then to 100 K, and relaxed it. r²SCAN at 500 eV (PAW, Γ point, dipole correction) then relaxed it for up to 12 steps, towards 0.12 eV/Å. Atoms tagged 0 stayed where the potentials put them, and those tagged 2 moved as one body. The undoped stacks' and crystalline oxides' values were calculated beforehand in the DFT code, with the same PAW files. A threshold shift is the vacuum step of a blank, which is the same stack with a layer of HfO₂, less this stack's.", "check_against_measurements": "This method missed its check: for six elements, differences between mean shifts were 0.32 V off, where 0.25 was allowed and predicting no change gives 0.44. That supports a large change's direction, and not its size. The other quantities are unchecked. No measured shift was compared for B. No measured shift was compared for Ce.", "limits": "There is no silicon channel, gate metal or fixed charge, and the layer was put at the interface by hand. The potentials have no explicit long-range electrostatics. PET-MAD's energies favour large dipoles more than r²SCAN's do, so it probably exaggerates differences between layers. The slab's free faces can set its gap. The melt's height is fixed by an assumed volume for each oxide, which the added thickness mostly repeats.", "note": "This is one small glass. Its step scatters from glass to glass by 0.6 to 1.2 V, depending on the layer, so only the mean of many is a prediction. A state's shares are as the DFT code divides it among the atoms, and another division would give other shares.", "zero_of_the_shifts": "The blank only adds HfO₂ to HfO₂, which should shift nothing, yet its vacuum step lies 0.26 ± 0.05 V from that of the stack with no layer, for an unknown cause. So the zero of these shifts is unsure by about that much, and those from the blank were mostly more negative than the measured ones.", "threshold_shift_of_all_cells_V": {"mean": -0.508, "standard_error": 0.073, "cells": 122, "mean_from_the_stack_with_no_layer": -0.241}, "r2SCAN": {"vacuum_step_hafnia_less_silica_eV": 0.254, "slab_gap_eV": 0.352, "highest_filled_state_shares": {"Si": 0.0, "O": 0.95, "Hf": 0.05, "B": 0.0, "Ce": 0.0}, "lowest_empty_state_shares": {"Si": 0.0, "O": 0.03, "Hf": 0.0, "B": 0.0, "Ce": 0.97}, "threshold_shift_V": -2.166, "largest_force_left_eV_per_angstrom": 0.105, "dopants": {"B": {"effective_coordination_number": 2.95, "oxygen_bond_angstrom": 1.368, "share_of_its_oxygens_on_Si": 0.38, "share_of_its_oxygens_on_Hf": 0.44}, "Ce": {"effective_coordination_number": 2.94, "oxygen_bond_angstrom": 2.08, "share_of_its_oxygens_on_Si": 0.5, "share_of_its_oxygens_on_Hf": 0.17}}, "Si_O_Si_bridges": 42, "oxygens_on_one_Si": 13, "O_O_bonds": 0}, "structure_from_the_learned_potentials": {"cell_angstrom": [10.5, 10.5, 29.0], "elements": "Si Si O O O O Si Si O Si Si Si O O Si O O O O O Si Si Si O Si Si O O Si Si O Si O O O O O Si Si O O O O O O O O O O O Si O Si O O O Si O O O Si O O O O O O O O Si Si O O O O O O O O Hf Hf O Hf Hf O O Hf O O Hf Hf O O O Hf O O O O O O O Hf O O Hf Hf Hf Hf O O Hf Hf O O O Hf Hf O O O O O O Hf O O Hf Hf O O O O Hf O O Hf O O O Hf O Hf O O B B B Ce O O O O B B O O Ce O B O O O O O", "tags": "010100010111011111010101011000001110111100011011101101011010000110011010122222112222222112211212121211111112222112212221112122121212211111221111111111111111111111111", "positions_angstrom": [[0.085, 1.847, 6.357], [0.959, 7.987, 9.306], [5.733, 1.923, 9.019], [10.006, 3.768, 9.952], [9.48, 2.924, 5.726], [9.494, 8.159, 6.297], [8.336, 3.964, 6.353], [4.393, 9.71, 19.159], [6.788, 7.422, 6.067], [3.76, 2.473, 11.599], [6.881, 0.842, 9.478], [5.405, 10.437, 12.013], [6.843, 3.628, 5.778], [3.152, 6.812, 11.665], [4.611, 7.464, 11.34], [2.228, 2.45, 12.233], [5.752, 6.314, 11.74], [9.171, 5.61, 16.2], [8.656, 5.58, 6.248], [9.422, 7.53, 14.747], [0.212, 9.227, 6.648], [10.08, 5.388, 10.43], [4.4, 2.756, 8.624], [2.019, 0.078, 16.069], [8.275, 7.118, 6.729], [7.865, 8.619, 9.36], [1.022, 8.81, 10.702], [4.267, 8.167, 5.286], [3.259, 9.254, 6.036], [3.869, 7.798, 8.404], [1.657, 8.867, 5.924], [5.261, 3.991, 6.039], [2.96, 1.26, 14.162], [9.157, 9.381, 9.941], [2.652, 5.145, 13.597], [4.216, 2.88, 5.414], [4.889, 8.888, 12.092], [10.184, 9.664, 11.162], [7.4, 6.579, 11.581], [3.695, 3.083, 10.056], [1.594, 2.156, 5.808], [10.28, 0.24, 6.161], [2.362, 7.375, 8.832], [4.719, 7.837, 9.76], [4.328, 0.498, 15.885], [8.092, 7.309, 8.349], [8.319, 1.653, 9.518], [4.19, 0.902, 11.561], [7.986, 6.576, 13.039], [3.715, 9.208, 7.606], [8.46, 6.192, 14.591], [7.04, 9.886, 8.662], [5.203, 6.975, 5.965], [8.498, 5.591, 10.822], [8.313, 3.641, 7.933], [6.078, 0.304, 13.446], [10.441, 8.274, 13.752], [0.012, 2.103, 7.958], [0.024, 6.62, 9.451], [4.516, 6.73, 7.404], [3.172, 1.799, 6.085], [5.078, 5.465, 5.339], [3.427, 1.845, 7.696], [0.754, 5.294, 11.589], [7.287, 7.932, 10.702], [3.462, 0.288, 5.528], [4.916, 3.97, 7.651], [4.606, 3.333, 15.845], [1.051, 7.222, 13.244], [9.313, 2.744, 8.827], [1.925, 6.1, 12.52], [0.502, 9.185, 8.266], [0.681, 9.891, 19.232], [4.343, 4.364, 21.902], [1.867, 2.608, 23.659], [4.676, 6.113, 23.713], [9.925, 2.606, 23.714], [1.867, 6.111, 23.66], [3.607, 4.465, 18.14], [9.174, 6.027, 18.255], [3.233, 9.61, 22.186], [7.116, 9.612, 23.658], [5.821, 7.859, 23.288], [0.569, 4.356, 23.289], [4.343, 0.861, 21.902], [1.815, 7.861, 21.701], [0.568, 7.857, 23.288], [5.723, 6.139, 19.261], [9.641, 8.936, 12.5], [0.571, 0.856, 23.289], [8.484, 9.609, 22.186], [3.805, 0.522, 18.455], [5.611, 2.823, 19.357], [9.595, 0.858, 21.901], [4.308, 2.47, 17.722], [7.066, 7.857, 21.701], [2.216, 2.366, 17.883], [1.867, 9.608, 23.659], [10.318, 7.57, 18.861], [7.117, 6.112, 23.661], [8.174, 2.668, 20.041], [3.075, 9.433, 20.085], [6.741, 4.4, 19.691], [6.877, 6.131, 15.18], [7.671, 0.643, 15.083], [1.594, 7.967, 19.538], [1.997, 4.107, 19.432], [3.232, 6.113, 22.187], [5.818, 0.859, 23.289], [4.675, 9.609, 23.713], [7.113, 2.608, 23.658], [6.236, 10.344, 16.18], [9.354, 9.419, 18.209], [9.926, 6.107, 23.711], [1.816, 4.36, 21.703], [8.027, 7.633, 17.906], [8.482, 2.606, 22.187], [8.483, 6.108, 22.186], [4.673, 2.613, 23.714], [0.24, 4.748, 18.605], [2.47, 7.604, 17.845], [0.8, 9.465, 14.412], [9.593, 4.355, 21.902], [6.142, 1.443, 17.501], [3.233, 2.612, 22.186], [7.065, 0.859, 21.702], [3.116, 2.571, 20.174], [5.818, 4.361, 23.29], [9.553, 2.884, 18.358], [7.063, 4.361, 21.703], [8.181, 6.124, 20.075], [1.816, 0.862, 21.701], [9.594, 7.858, 21.899], [6.821, 8.059, 19.463], [4.802, 6.411, 16.147], [2.733, 6.119, 19.968], [7.079, 0.965, 19.305], [8.021, 1.696, 12.967], [4.344, 7.861, 21.9], [9.925, 9.607, 23.713], [1.883, 1.023, 19.423], [0.508, 2.474, 19.715], [4.037, 6.435, 18.061], [8.295, 9.505, 20.072], [9.044, 4.555, 14.28], [7.3, 0.896, 13.814], [3.086, 0.58, 15.368], [5.961, 7.066, 15.689], [9.86, 2.51, 12.457], [6.104, 8.39, 15.644], [8.01, 4.304, 18.159], [10.378, 9.665, 16.563], [8.96, 0.988, 18.296], [1.961, 1.87, 13.479], [9.365, 4.326, 15.647], [4.918, 8.371, 18.408], [10.402, 0.742, 11.39], [4.628, 4.583, 14.327], [5.726, 9.958, 20.024], [0.872, 9.922, 15.7], [7.188, 9.795, 17.904], [9.708, 3.242, 16.32], [4.726, 3.341, 12.555], [0.685, 2.001, 13.946], [6.58, 0.26, 10.947]]}, "structure_after_r2SCAN": {"cell_angstrom": [10.5, 10.5, 29.0], "elements": "Si Si O O O O Si Si O Si Si Si O O Si O O O O O Si Si Si O Si Si O O Si Si O Si O O O O O Si Si O O O O O O O O O O O Si O Si O O O Si O O O Si O O O O O O O O Si Si O O O O O O O O Hf Hf O Hf Hf O O Hf O O Hf Hf O O O Hf O O O O O O O Hf O O Hf Hf Hf Hf O O Hf Hf O O O Hf Hf O O O O O O Hf O O Hf Hf O O O O Hf O O Hf O O O Hf O Hf O O B B B Ce O O O O B B O O Ce O B O O O O O", "tags": "010100010111011111010101011000001110111100011011101101011010000110011010122222112222222112211212121211111112222112212221112122121212211111221111111111111111111111111", "positions_angstrom": [[0.085, 1.847, 6.357], [0.962, 7.999, 9.311], [5.733, 1.923, 9.019], [9.987, 3.794, 9.945], [9.48, 2.924, 5.726], [9.494, 8.159, 6.297], [8.336, 3.964, 6.353], [4.201, 9.962, 19.092], [6.788, 7.422, 6.067], [3.74, 2.539, 11.598], [6.876, 0.844, 9.472], [5.348, 10.468, 11.985], [6.843, 3.628, 5.778], [3.1, 6.86, 11.666], [4.565, 7.492, 11.333], [2.191, 2.543, 12.184], [5.709, 6.345, 11.694], [9.047, 5.722, 16.166], [8.656, 5.58, 6.248], [9.321, 7.612, 14.718], [0.212, 9.227, 6.648], [10.052, 5.419, 10.433], [4.4, 2.756, 8.624], [1.8, 0.295, 16.022], [8.275, 7.118, 6.729], [7.864, 8.638, 9.341], [1.014, 8.851, 10.692], [4.267, 8.167, 5.286], [3.259, 9.254, 6.036], [3.869, 7.798, 8.404], [1.657, 8.867, 5.924], [5.261, 3.991, 6.039], [2.869, 1.379, 14.137], [9.152, 9.413, 9.911], [2.609, 5.2, 13.59], [4.216, 2.88, 5.414], [4.828, 8.923, 12.073], [10.163, 9.689, 11.148], [7.355, 6.609, 11.557], [3.708, 3.131, 10.045], [1.594, 2.156, 5.808], [10.28, 0.24, 6.161], [2.362, 7.375, 8.832], [4.707, 7.864, 9.756], [4.146, 0.274, 15.732], [8.092, 7.309, 8.349], [8.315, 1.663, 9.529], [4.157, 0.963, 11.533], [7.917, 6.628, 13.016], [3.715, 9.208, 7.606], [8.361, 6.27, 14.58], [7.043, 9.902, 8.635], [5.203, 6.975, 5.965], [8.469, 5.604, 10.822], [8.313, 3.641, 7.933], [5.997, 0.338, 13.416], [10.374, 8.328, 13.748], [0.012, 2.103, 7.958], [0.012, 6.641, 9.451], [4.516, 6.73, 7.404], [3.172, 1.799, 6.085], [5.078, 5.465, 5.339], [3.427, 1.845, 7.696], [0.706, 5.352, 11.605], [7.278, 7.959, 10.678], [3.462, 0.288, 5.528], [4.916, 3.97, 7.651], [4.411, 3.401, 15.933], [1.011, 7.281, 13.276], [9.313, 2.744, 8.827], [1.871, 6.162, 12.533], [0.502, 9.185, 8.266], [0.512, 10.131, 19.205], [4.192, 4.608, 21.88], [1.715, 2.853, 23.637], [4.524, 6.358, 23.691], [9.774, 2.851, 23.692], [1.716, 6.355, 23.638], [3.436, 4.717, 18.142], [9.027, 6.264, 18.222], [3.082, 9.855, 22.164], [6.964, 9.856, 23.636], [5.669, 8.104, 23.266], [0.418, 4.6, 23.267], [4.192, 1.106, 21.88], [1.664, 8.105, 21.679], [0.417, 8.101, 23.266], [5.562, 6.401, 19.256], [9.597, 8.928, 12.45], [0.42, 1.101, 23.267], [8.332, 9.854, 22.164], [3.512, 0.74, 18.396], [5.508, 3.058, 19.37], [9.444, 1.102, 21.879], [4.084, 2.708, 17.898], [6.914, 8.101, 21.679], [1.961, 2.656, 17.934], [1.715, 9.853, 23.637], [10.174, 7.81, 18.805], [6.966, 6.356, 23.639], [8.022, 2.923, 20.026], [2.926, 9.654, 20.064], [6.617, 4.662, 19.679], [6.76, 6.206, 15.133], [7.436, 0.864, 15.136], [1.438, 8.209, 19.521], [1.807, 4.36, 19.438], [3.081, 6.357, 22.165], [5.667, 1.104, 23.267], [4.524, 9.854, 23.691], [6.962, 2.853, 23.636], [6.048, 10.422, 16.215], [9.203, 9.654, 18.188], [9.775, 6.352, 23.689], [1.664, 4.604, 21.681], [7.858, 7.838, 17.881], [8.331, 2.851, 22.165], [8.332, 6.352, 22.164], [4.522, 2.858, 23.692], [0.084, 4.975, 18.572], [2.326, 7.858, 17.832], [0.679, 9.558, 14.394], [9.442, 4.6, 21.88], [5.806, 1.522, 17.531], [3.082, 2.856, 22.164], [6.914, 1.103, 21.68], [3.008, 2.817, 20.119], [5.667, 4.605, 23.268], [9.411, 3.111, 18.388], [6.912, 4.606, 21.681], [8.05, 6.342, 20.041], [1.664, 1.106, 21.68], [9.443, 8.103, 21.877], [6.664, 8.317, 19.439], [4.704, 6.517, 16.14], [2.58, 6.377, 19.94], [6.913, 1.199, 19.304], [7.899, 1.78, 12.986], [4.193, 8.106, 21.878], [9.774, 9.852, 23.691], [1.663, 1.268, 19.468], [0.329, 2.735, 19.8], [3.88, 6.674, 18.063], [8.134, 9.74, 20.056], [8.943, 4.63, 14.265], [7.141, 1.004, 13.842], [2.928, 0.615, 15.312], [5.869, 7.152, 15.671], [9.727, 2.556, 12.455], [6.063, 8.467, 15.64], [7.867, 4.533, 18.132], [10.147, 9.892, 16.488], [8.79, 1.225, 18.296], [1.906, 2.007, 13.437], [9.253, 4.428, 15.644], [4.77, 8.643, 18.321], [10.332, 0.77, 11.425], [4.533, 4.62, 14.418], [5.527, 10.225, 19.973], [0.682, 10.098, 15.662], [7.062, 10.003, 17.918], [9.584, 3.358, 16.33], [4.678, 3.405, 12.583], [0.623, 2.182, 13.886], [6.546, 0.257, 10.93]]}, "run_times": ["melt and quench of 2 cells with the learned potential PET-MAD, 64 runs (165 atoms): 2,127 to 4,550 s each on 4 vCPUs (AMD EPYC, Intel Xeon).", "r²SCAN relaxation, 126 runs (165 atoms): 375 to 9,217 s each on 16 vCPUs (AMD EPYC, Intel Xeon).", "HSE06 single point, 3 runs (165 atoms): 893 to 955 s each on 16 vCPUs (Intel Xeon).", "r²SCAN relaxation, with no result as it passed its time limit: 21,604 s on 16 vCPUs (Intel Xeon)."]}